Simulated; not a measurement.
{"formula": "Nb4O5", "space_group": "P4_2/nmc", "property": "band gap", "method": {"name": "HSE06, without phonons or spin–orbit coupling", "program": "dft", "known_error": "We have no test on such magnets, and in our tests on 44 magnetic insulators of 3d metals HSE06 missed the measured gap by 0.7 eV on average."}, "notes": ["Whether the gap is direct is judged in the zone of the magnetic cell, which is twice as large as the crystal's primitive cell and folds its bands.", "An atomic sphere holds only a third to three quarters of a 4d or 5d ion's spin.", "The remaining notes are on the crystal's structure and ground state.", "r²SCAN can choose the wrong magnetic order, or give one to a crystal that really has none."], "caution": "Some of these results are doubtful; see the notes after them.", "values": {"band_gap_eV": 0.87, "gap_type": "indirect, but nearly direct", "least_direct_gap_eV": 0.9, "sizes_of_the_largest_moments_within_atomic_spheres_μB": {"Nb": 0.2}}, "structure": {"origin_choice": 2, "cell": {"a": 6.657, "c": 4.818}, "sites": [["Nb", "8g", 0.25, 0.046, 0.0456], ["O", "2a", 0.75, 0.25, 0.75], ["O", "8f", 0.5365, 0.4635, 0.25]], "relaxed_in": "r²SCAN", "starting_structure": "a measured one from the Crystallography Open Database"}, "ground_state": {"method": "r²SCAN", "program": "dft", "energy_above_hull_meV_per_atom": 14, "band_gap_eV": 0.3, "magnetic_order": "antiferromagnetic"}, "notes_on_the_results": {"notes": ["HSE06 can hold up moments and open a false gap in a compound of a 4d or 5d metal that is really a metal, as many ruthenates and molybdates are."]}, "run_times": {"this_property": ["HSE06 single point with band energies, 2 runs (36 atoms, 45 k-points, spin-polarised): 8.1 min (bands at 3 k-points) and 11 min (bands at 7 k-points) on 32 vCPUs (AMD EPYC).", "PBEsol+U single point (36 atoms, 12 k-points, spin-polarised): 21 s on 4 vCPUs (AMD EPYC).", "HSE06 single point (36 atoms, 45 k-points, spin-polarised): 13 min on 16 vCPUs (AMD EPYC).", "Together these used 14 vCPU-hours."]}}